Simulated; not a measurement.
{"material": "amorphous SiO₂/largely crystalline HfO₂ with an oxide layer of 50% Dy and 50% P", "family": "dipole layers between amorphous silica and largely crystalline hafnia", "design": {"dopant": "Dy", "codopant": "P", "share": 50}, "added_cations_1e14_per_cm2": {"Dy": 3.63, "P": 3.63}, "method": "Learned potentials made this structure. NEP89 quenched the two films, and PET-MAD relaxed them, and then, with every mass set to 25 u, melted the middle of the stack at 5000 K, held it at 3200 K for 4.5 ps, cooled it to 1400 K in 9 ps and then to 100 K, and relaxed it. r²SCAN in our DFT code at 500 eV (PAW, Γ point, dipole correction) then relaxed it for up to 12 steps, towards 0.12 eV/Å. Atoms tagged 0 stayed where the potentials put them, and those tagged 2 moved as one body. The undoped stacks' and crystalline oxides' values were calculated beforehand in our DFT code, with the same PAW files. A threshold shift is the vacuum step of a blank, which is the same stack with a layer of HfO₂, less this stack's. The learned potential is poor for open 4f shells, so it melted Y in place of Dy, and only the DFT relaxation tells the two apart. There Dy is trivalent, with its 4f electrons held in the core, so their levels are left out of the gap. In trials with P alone, no chain of bonds joined the silica to the hafnia in 3 of 16 cells. The shift of such a cell is that of two separate faces with the oxide between them, and not of a bonded gate stack.", "check_against_measurements": "This method missed its check: for six elements, differences between mean shifts were 0.32 V off, where 0.25 was allowed and predicting no change gives 0.44. That supports a large change's direction, and not its size. The other quantities are unchecked. Measured with Dy alone, in other stacks: about −0.25 V from a 1 nm cap, of which an unknown share reached the interface (Van Elshocht et al., Journal of Vacuum Science and Technology B 27, 209, 2009). No measured shift was compared for P.", "limits": "There is no silicon channel, gate metal or fixed charge, and the layer was put at the interface by hand. The potentials have no explicit long-range electrostatics. PET-MAD's energies favour large dipoles more than r²SCAN's do, so it probably exaggerates differences between layers. The slab's free faces can set its gap. The melt's height is fixed by an assumed volume for each oxide, which the added thickness mostly repeats.", "note": "This is one small glass. Its step scatters from glass to glass by 0.6 to 1.2 V, depending on the layer, so only the mean of many is a prediction. A state's shares are as our DFT code divides it among the atoms, and another division would give other shares.", "caution": "Some of these results are doubtful; see the notes after them.", "zero_of_the_shifts": "The blank only adds HfO₂ to HfO₂, which should shift nothing, yet its vacuum step lies 0.26 ± 0.05 V from that of the stack with no layer, for an unknown cause. So the zero of these shifts is unsure by about that much, and those from the blank were mostly more negative than the measured ones. This layer's mean shift is negative from the blank and positive from the stack with no layer, so the calculation doesn't show which way it moves a threshold.", "threshold_shift_of_all_cells_V": {"mean": -0.204, "standard_error": 0.08, "cells": 128, "mean_from_the_stack_with_no_layer": 0.061}, "r2SCAN": {"vacuum_step_hafnia_less_silica_eV": -2.524, "slab_gap_eV": 3.856, "highest_filled_state_shares": {"O": 0.96, "Si": 0.03, "Hf": 0.0, "Dy": 0.01, "P": 0.0}, "lowest_empty_state_shares": {"O": 0.41, "Si": 0.0, "Hf": 0.58, "Dy": 0.01, "P": 0.0}, "threshold_shift_V": 1.024, "largest_force_left_eV_per_angstrom": 0.101, "dopants": {"Dy": {"effective_coordination_number": 4.67, "oxygen_bond_angstrom": 2.224, "share_of_its_oxygens_on_Si": 0.32, "share_of_its_oxygens_on_Hf": 0.42}, "P": {"effective_coordination_number": 3.93, "oxygen_bond_angstrom": 1.544, "share_of_its_oxygens_on_Si": 0.13, "share_of_its_oxygens_on_Hf": 0.4}}, "Si_O_Si_bridges": 44, "oxygens_on_one_Si": 8, "O_O_bonds": 0}, "structure_from_the_learned_potentials": {"cell_angstrom": [10.5, 10.5, 30.0], "elements": "O Si O O O O Si O O O Si O O O Si O O Si O Si O Si O O O Si O Si Si O Si Si O O O O Si O O O O O Si O O O O O Si Si Si Si O O O O O O O O Si O O Si Si Si O O Si O Si O O Hf O Hf Hf Hf Hf O Hf O Hf Hf O O Hf O Hf O Hf O Hf O O Hf O O O Hf O Hf O O O O O O O O O O Hf O O O O O O O O O O O Hf Hf Hf O Hf O O Hf O O O O Hf O Hf O Hf O O O O Dy O O O P O O P O P O O P O O Dy O O Dy O Dy O O", "tags": "010100001001101001000101011101000010001111011110110101011011111010010011112211221221121212112222111112212221122121222111122212211112121112222121111111111111111111111111", "positions_angstrom": [[2.121, 7.28, 5.355], [6.569, 8.908, 10.043], [10.264, 1.556, 8.09], [5.888, 8.726, 16.401], [2.691, 8.242, 7.845], [8.355, 8.876, 6.91], [4.831, 10.38, 6.239], [0.05, 10.174, 6.13], [5.297, 3.446, 10.496], [6.27, 8.581, 8.478], [0.687, 0.964, 6.867], [3.183, 10.08, 12.427], [1.198, 2.354, 10.154], [10.127, 7.461, 5.726], [2.47, 0.612, 13.495], [0.096, 8.623, 8.142], [5.405, 4.219, 6.505], [4.898, 4.995, 10.217], [1.073, 3.748, 7.695], [0.381, 2.865, 8.85], [3.674, 9.359, 5.661], [9.766, 4.472, 10.978], [3.021, 3.514, 5.832], [7.39, 7.693, 10.716], [0.8, 4.905, 5.371], [5.985, 2.528, 11.675], [5.956, 3.192, 13.118], [8.118, 10.175, 14.444], [0.868, 6.426, 5.939], [5.186, 1.119, 11.733], [1.425, 3.586, 6.12], [3.498, 0.993, 8.462], [4.831, 1.484, 5.765], [4.603, 10.494, 7.831], [7.541, 10.196, 10.241], [6.742, 6.724, 6.748], [9.913, 8.779, 6.68], [4.023, 2.496, 8.064], [3.35, 0.589, 9.997], [0.638, 5.334, 11.151], [7.956, 10.414, 12.863], [8.434, 5.326, 11.22], [6.857, 8.356, 6.992], [3.294, 5.293, 10.451], [1.453, 1.552, 12.635], [9.726, 3.842, 9.473], [5.746, 5.834, 11.29], [1.055, 6.288, 7.558], [2.018, 6.126, 11.007], [7.243, 6.366, 11.642], [1.317, 7.613, 8.448], [0.415, 10.446, 15.713], [0.813, 2.128, 5.717], [3.543, 1.483, 14.265], [2.126, 0.716, 7.609], [7.509, 2.083, 11.284], [2.401, 6.678, 12.541], [6.137, 9.443, 5.996], [9.802, 0.776, 11.212], [1.631, 7.352, 10.012], [4.213, 10.457, 11.23], [10.018, 3.246, 12.023], [2.084, 6.138, 15.006], [5.452, 5.758, 7.118], [8.195, 0.618, 11.4], [3.242, 7.932, 6.327], [4.287, 6.706, 6.512], [5.118, 9.187, 10.759], [4.372, 2.923, 6.521], [5.309, 5.519, 8.725], [0.382, 1.95, 11.536], [7.305, 6.649, 13.198], [4.241, 9.813, 20.972], [7.883, 5.887, 19.283], [2.568, 3.444, 22.624], [4.319, 4.858, 23.11], [4.067, 5.924, 19.125], [9.61, 3.154, 20.504], [4.318, 10.105, 23.123], [6.073, 5.97, 22.829], [5.972, 8.285, 20.57], [9.567, 3.44, 22.628], [0.818, 4.856, 23.11], [2.513, 8.506, 20.506], [2.452, 4.551, 19.153], [2.568, 0.718, 22.827], [9.575, 8.492, 20.555], [4.317, 8.731, 24.595], [0.916, 0.577, 19.086], [7.814, 3.483, 24.582], [4.365, 0.542, 19.224], [6.178, 4.713, 15.778], [9.569, 2.189, 24.211], [2.568, 8.692, 22.64], [4.315, 3.486, 24.58], [0.82, 10.104, 23.123], [0.698, 1.056, 16.914], [7.754, 4.587, 20.852], [2.649, 1.788, 18.898], [0.811, 5.87, 19.352], [2.443, 7.099, 18.967], [7.82, 4.856, 23.113], [0.818, 6.29, 24.64], [7.821, 7.331, 20.737], [4.319, 1.047, 24.64], [6.066, 3.446, 22.626], [6.066, 8.693, 22.64], [9.538, 7.092, 18.886], [7.929, 9.867, 21.0], [0.819, 1.046, 24.641], [0.821, 3.484, 24.58], [0.758, 7.315, 20.801], [2.569, 7.437, 24.219], [4.353, 1.996, 20.776], [7.824, 6.29, 24.643], [9.568, 0.713, 22.832], [6.071, 0.718, 22.829], [0.734, 4.581, 21.0], [0.836, 2.022, 20.613], [7.897, 2.047, 20.803], [0.799, 9.865, 20.9], [9.57, 5.968, 22.825], [9.567, 8.689, 22.638], [4.318, 6.291, 24.639], [6.108, 3.092, 20.53], [7.817, 10.103, 23.125], [6.069, 2.194, 24.21], [9.688, 4.497, 18.924], [2.61, 3.09, 20.496], [9.559, 9.759, 18.94], [2.581, 9.817, 18.962], [2.569, 2.194, 24.209], [6.007, 6.708, 19.042], [2.567, 5.97, 22.824], [6.127, 1.752, 19.042], [4.199, 7.269, 20.709], [7.809, 0.55, 19.335], [7.819, 1.045, 24.645], [9.57, 7.436, 24.219], [0.819, 8.731, 24.595], [6.07, 7.439, 24.22], [6.057, 9.706, 19.234], [7.814, 8.73, 24.596], [8.479, 3.741, 16.301], [6.676, 0.305, 15.11], [6.365, 7.051, 14.973], [1.532, 10.328, 14.561], [7.561, 10.356, 17.315], [0.925, 5.586, 17.161], [6.198, 10.211, 16.51], [3.561, 5.605, 16.992], [8.138, 8.649, 14.984], [3.159, 6.122, 13.786], [2.064, 3.77, 16.024], [7.348, 4.65, 16.759], [0.263, 9.016, 16.415], [4.545, 4.554, 20.653], [2.208, 5.255, 16.35], [9.563, 1.86, 18.816], [6.884, 4.293, 18.212], [10.439, 3.203, 17.081], [9.465, 0.417, 15.02], [4.3, 7.015, 14.178], [8.936, 8.422, 17.084], [7.853, 6.152, 16.915], [4.63, 3.168, 14.7], [5.029, 0.508, 17.065], [3.519, 4.677, 13.587]]}, "structure_after_r2SCAN": {"cell_angstrom": [10.5, 10.5, 30.0], "elements": "O Si O O O O Si O O O Si O O O Si O O Si O Si O Si O O O Si O Si Si O Si Si O O O O Si O O O O O Si O O O O O Si Si Si Si O O O O O O O O Si O O Si Si Si O O Si O Si O O Hf O Hf Hf Hf Hf O Hf O Hf Hf O O Hf O Hf O Hf O Hf O O Hf O O O Hf O Hf O O O O O O O O O O Hf O O O O O O O O O O O Hf Hf Hf O Hf O O Hf O O O O Hf O Hf O Hf O O O O Dy O O O P O O P O P O O P O O Dy O O Dy O Dy O O", "tags": "010100001001101001000101011101000010001111011110110101011011111010010011112211221221121212112222111112212221122121222111122212211112121112222121111111111111111111111111", "positions_angstrom": [[2.121, 7.28, 5.355], [6.596, 8.929, 10.022], [10.264, 1.556, 8.09], [5.853, 8.997, 16.266], [2.691, 8.242, 7.845], [8.355, 8.876, 6.91], [4.831, 10.38, 6.239], [0.05, 10.174, 6.13], [5.275, 3.47, 10.467], [6.27, 8.581, 8.478], [0.687, 0.964, 6.867], [3.246, 10.13, 12.435], [1.235, 2.402, 10.142], [10.127, 7.461, 5.726], [2.52, 0.695, 13.447], [0.096, 8.623, 8.142], [5.405, 4.219, 6.505], [4.891, 5.02, 10.207], [1.073, 3.748, 7.695], [0.381, 2.865, 8.85], [3.674, 9.359, 5.661], [9.768, 4.483, 10.974], [3.021, 3.514, 5.832], [7.412, 7.73, 10.731], [0.8, 4.905, 5.371], [6.025, 2.562, 11.598], [6.043, 3.249, 13.036], [8.117, 10.338, 14.281], [0.868, 6.426, 5.939], [5.245, 1.15, 11.705], [1.425, 3.586, 6.12], [3.498, 0.993, 8.462], [4.831, 1.484, 5.765], [4.603, 10.494, 7.831], [7.574, 10.223, 10.12], [6.742, 6.724, 6.748], [9.913, 8.779, 6.68], [4.023, 2.496, 8.064], [3.367, 0.601, 10.002], [0.648, 5.332, 11.158], [7.954, 10.508, 12.708], [8.44, 5.344, 11.211], [6.857, 8.356, 6.992], [3.288, 5.304, 10.433], [1.458, 1.575, 12.595], [9.724, 3.839, 9.478], [5.751, 5.858, 11.277], [1.055, 6.288, 7.558], [2.013, 6.139, 10.968], [7.249, 6.387, 11.632], [1.317, 7.613, 8.448], [0.42, 10.634, 15.601], [0.813, 2.128, 5.717], [3.562, 1.632, 14.177], [2.126, 0.716, 7.609], [7.531, 2.144, 11.125], [2.428, 6.775, 12.449], [6.137, 9.443, 5.996], [9.831, 0.82, 11.101], [1.607, 7.371, 10.009], [4.259, 10.491, 11.219], [10.021, 3.255, 12.021], [2.094, 6.334, 14.87], [5.452, 5.758, 7.118], [8.222, 0.683, 11.242], [3.242, 7.932, 6.327], [4.287, 6.706, 6.512], [5.168, 9.22, 10.77], [4.372, 2.923, 6.521], [5.309, 5.519, 8.725], [0.398, 1.98, 11.495], [7.317, 6.655, 13.194], [4.231, 10.136, 20.761], [7.868, 6.206, 19.122], [2.559, 3.763, 22.412], [4.31, 5.177, 22.898], [4.058, 6.237, 18.945], [9.6, 3.466, 20.302], [4.309, 10.424, 22.911], [6.064, 6.289, 22.617], [5.957, 8.604, 20.367], [9.558, 3.759, 22.416], [0.809, 5.175, 22.898], [2.502, 8.819, 20.292], [2.447, 4.868, 18.992], [2.559, 1.037, 22.615], [9.566, 8.809, 20.354], [4.308, 9.05, 24.383], [0.912, 0.884, 18.885], [7.805, 3.802, 24.37], [4.359, 0.857, 19.008], [6.107, 4.922, 15.717], [9.56, 2.508, 23.999], [2.558, 9.011, 22.428], [4.306, 3.805, 24.368], [0.81, 10.423, 22.911], [0.662, 1.313, 16.746], [7.768, 4.909, 20.682], [2.637, 2.102, 18.69], [0.799, 6.184, 19.16], [2.434, 7.406, 18.769], [7.811, 5.175, 22.901], [0.809, 6.609, 24.428], [7.81, 7.654, 20.549], [4.31, 1.366, 24.428], [6.056, 3.765, 22.414], [6.057, 9.012, 22.428], [9.524, 7.39, 18.712], [7.905, 10.186, 20.797], [0.81, 1.365, 24.429], [0.812, 3.804, 24.368], [0.75, 7.638, 20.603], [2.56, 7.756, 24.007], [4.363, 2.318, 20.548], [7.815, 6.609, 24.431], [9.559, 1.032, 22.62], [6.061, 1.037, 22.617], [0.704, 4.902, 20.8], [0.829, 2.34, 20.403], [7.875, 2.369, 20.592], [0.787, 10.185, 20.693], [9.561, 6.287, 22.613], [9.558, 9.008, 22.426], [4.309, 6.61, 24.427], [6.113, 3.425, 20.286], [7.808, 10.422, 22.913], [6.06, 2.513, 23.998], [9.676, 4.794, 18.723], [2.612, 3.39, 20.293], [9.524, 10.068, 18.752], [2.572, 10.126, 18.752], [2.56, 2.514, 23.997], [5.997, 7.027, 18.862], [2.558, 6.289, 22.612], [6.12, 2.05, 18.824], [4.181, 7.592, 20.518], [7.804, 0.867, 19.129], [7.81, 1.364, 24.433], [9.561, 7.755, 24.007], [0.81, 9.05, 24.383], [6.061, 7.758, 24.008], [6.041, 10.007, 19.023], [7.805, 9.049, 24.384], [8.384, 3.922, 16.239], [6.683, 0.519, 14.914], [6.33, 7.245, 14.891], [1.599, 10.43, 14.54], [7.549, 10.641, 17.124], [0.92, 5.841, 16.999], [6.188, 10.475, 16.322], [3.561, 5.85, 16.847], [8.091, 8.822, 14.849], [3.211, 6.305, 13.697], [2.051, 3.99, 15.93], [7.278, 4.859, 16.684], [0.253, 9.243, 16.372], [4.536, 4.876, 20.476], [2.211, 5.476, 16.214], [9.55, 2.167, 18.628], [6.809, 4.553, 18.157], [10.411, 3.482, 16.9], [9.48, 0.548, 14.859], [4.297, 7.268, 14.068], [8.884, 8.698, 16.929], [7.812, 6.348, 16.808], [4.717, 3.272, 14.603], [5.04, 0.826, 16.843], [3.646, 4.871, 13.587]]}, "notes_on_the_results": {"known_limit": "Where our DFT code holds a lanthanide's 4f shell in the core, it uses pslibrary's PAW files with an added f projector. That projector was set by agreement with VASP, so a repeat in VASP isn't wholly independent. "}, "run_times": ["melt and quench of 2 cells with the learned potential PET-MAD, 64 runs (168 atoms): 2,572 to 6,268 s each on 4 vCPUs (AMD EPYC, Intel Xeon).", "r²SCAN relaxation in our DFT code, 128 runs (168 atoms): 143 to 1,090 s each on 16 vCPUs (AMD EPYC, Intel Xeon).", "HSE06 single point in our DFT code, 4 runs (168 atoms): 658 to 1,428 s each on 16 vCPUs (AMD EPYC, Intel Xeon)."]}